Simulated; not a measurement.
{"formula": "Zr4CuZn", "space_group": "P4/mmm", "property": "relaxed structure and formation energy", "method": {"name": "r²SCAN", "program": "dft", "known_error": "On alloys and other crystals with few anions or none in our tests, it missed measured formation enthalpies by 0.05 eV per atom and volumes by 1.5% on average. Its competing phases and elements may have used one too. Put on one zero, their energies agreed within 0.13 meV per atom in nine of ten, but about one magnetic run in fifty ended in another state."}, "notes": ["A learned potential took the relaxation's first steps, and DFT finished it. No distortion of lower symmetry was looked for, except any that an order of spins or orbitals brings, so the crystal may be unstable against one.", "The hull is built from a list of measured and predicted phases of these elements, in the same method. Most of those were relaxed by a learned potential and then loosely by DFT, which in a few left the potential's cell as it was.", "In our tests the cohesive energies of 22 transition metals missed by 0.4 eV per atom on average, and a compound carries its elements' errors in proportion.", "The states at the Fermi level are averaged over about 0.1 eV.", "A label such as Zr1 counts that element's sites, in the structure's order.", "The formation energy is relative to ω-Zr (lower in r²SCAN than its usual form), fcc Cu and hcp Zn.", "Our list of phases has no other structure of this formula, so none was compared."], "values": {"formation_energy_eV_per_atom": -0.16, "energy_above_hull_meV_per_atom": 11, "cohesive_energy_eV_per_atom": 4.85, "band_gap_eV": 0.0, "states_at_fermi_level_per_eV_per_atom": 0.79, "unenhanced_sommerfeld_coefficient_mJ_per_K2_per_mol_of_atoms": 1.86, "density_g_per_cm3": 6.89, "volume_Å3_per_atom": 19.84, "magnetic_order": "none", "dimensions_of_bonding": 3, "is_polar": false, "nearest_neighbours_Å": {"Zr–Cu": 2.86, "Zr–Zn": 2.91}, "neighbours": {"Zr1": "4 Zn at 2.91 Å and 9 Zr (4 at 3.15, 4 at 3.25 and 1 at 3.55 Å)", "Zr2": "4 Cu at 2.86 Å and 9 Zr (4 at 3.15, 4 at 3.25 and 1 at 3.39 Å)", "Cu": "8 Zr at 2.86 Å and 4 Cu at 3.25 Å", "Zn": "8 Zr at 2.91 Å and 4 Zn at 3.25 Å"}, "lowest_mixture_of_other_formulas": [{"formula": "Zr2Cu", "space_group": "I4/mmm", "share_of_atoms": 0.5, "formation_energy_eV_per_atom": -0.128, "structure_is_from": "the Materials Project"}, {"formula": "ZrZn", "space_group": "Pm-3m", "share_of_atoms": 0.333, "formation_energy_eV_per_atom": -0.322, "structure_is_from": "the Materials Project"}, {"formula": "Zr", "share_of_atoms": 0.167}], "energy_above_that_mixture_meV_per_atom": 11}, "structure": {"cell": {"a": 3.254, "c": 11.24}, "sites": [["Zr", "2g", 0, 0, 0.3421], ["Zr", "2h", 0.5, 0.5, 0.151], ["Cu", "1a", 0, 0, 0], ["Zn", "1d", 0.5, 0.5, 0.5]], "relaxed_in": "r²SCAN", "before_relaxation": {"source": "a calculated one from the Open Quantum Materials Database", "space_group": "P4/mmm", "cell": {"a": 3.233, "c": 11.392}, "sites": [["Zr", "2g", 0, 0, 0.341], ["Zr", "2h", 0.5, 0.5, 0.1513], ["Cu", "1a", 0, 0, 0], ["Zn", "1d", 0.5, 0.5, 0.5]]}}, "notes_on_the_results": {"notes": ["The relaxed crystal is itself among the listed phases, one from OQMD.", "No lower state came from starting with parallel or opposed spins."]}, "run_times": {"relaxation_and_ground_state": ["The learned potential PET-MAD, first guess at the structure, which DFT may not use (6 atoms): 13 s on 4 vCPUs (Intel Xeon).", "r²SCAN single point, 16 runs: from 8 s (6 atoms, 72 k-points, spin-polarised) to 31 s (12 atoms, 128 k-points, spin-polarised, light settings) on 4 vCPUs (AMD EPYC), summing to 4.7 min.", "r²SCAN relaxation (6 atoms, 324 k-points, 5 steps): 14 s on 4 vCPUs (AMD EPYC).", "r²SCAN single point with band energies (6 atoms, 392 k-points, bands at 164 k-points): 20 s on 4 vCPUs (AMD EPYC).", "Together these used 22 vCPU-minutes."]}}